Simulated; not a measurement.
{"formula": "Ge2TeS", "space_group": "P2_1/m", "property": "phonon spectrum", "method": {"name": "harmonic phonons by finite displacements in r²SCAN", "program": "The DFT code for the forces and phonopy 4.13 for the interpolation, with our own scripts for the force constants and sums", "known_error": "In our tests of r²SCAN on insulators without moments, the highest optical frequency at Γ, without any longitudinal shift, was typically 1.3% from the measured one (91 crystals) and the entropy at 298 K 1.2% (62), with nine in ten within about 6 and 4%, but one soft polar mode was 30% too low."}, "notes": ["The force constants are from frozen waves at 10 distinct wavevectors, on a superlattice that is at least 14 Å across. 2 further waves were calculated apart, and the interpolation doesn't use them.", "The LO–TO splitting is from Born charges and ε∞ found by perturbation theory with r²SCAN.", "The optical frequencies at Γ are without the shift of the longitudinal modes.", "The sums over the modes are given whether or not the crystal survives to each temperature, and leave out anharmonicity and thermal expansion.", "An instability between the calculated wavevectors could be missed, as could a weak one to a uniform strain.", "The Debye temperature is that of a Debye spectrum with the same mean frequency, and can lie far from the usual one, which rests on the sound waves.", "A negative frequency is an imaginary one.", "Wavevectors q are in the reciprocal axes of the conventional cell.", "The values leave out spin–orbit coupling."], "caution": "Some of these results are doubtful; see the notes after them.", "values": {"has_imaginary_modes": null, "highest_frequency_cm-1": 317, "optical_frequencies_at_gamma_cm-1": [9, 42, 42, 53, 59, 69, 73, 73, 80, 83, 110, 135, 136, 164, 164, 171, 190, 213, 234, 290, 296], "highest_longitudinal_frequency_at_gamma_cm-1": 301, "frequencies_at_zone_boundary_cm-1": {"q = (0, 0, 1/2)": [8, 22, 32, 33, 34, 43, 55, 57, 64, 69, 76, 77, 84, 136, 137, 138, 162, 168, 185, 192, 217, 253, 290, 292], "q = (1/2, 0, 0)": [25, 27, 51, 51, 52, 55, 70, 70, 73, 88, 97, 118, 119, 123, 139, 141, 168, 169, 178, 187, 211, 233, 289, 317], "q = (1/2, 0, 1/2)": [33, 43, 48, 48, 50, 56, 62, 65, 74, 89, 98, 115, 121, 141, 142, 143, 163, 179, 182, 187, 220, 239, 289, 308], "q = (0, 1/2, 0)": [53, 53, 59, 59, 62, 62, 72, 72, 81, 81, 88, 88, 118, 118, 144, 144, 147, 147, 186, 186, 203, 203, 296, 296], "q = (0, 1/2, 1/2)": [55, 55, 60, 60, 63, 63, 68, 68, 77, 77, 88, 88, 128, 128, 142, 142, 161, 161, 180, 180, 202, 202, 296, 296], "q = (1/2, 1/2, 1/2)": [63, 63, 70, 70, 74, 74, 81, 81, 100, 100, 108, 108, 130, 130, 143, 143, 168, 168, 176, 176, 197, 197, 301, 301], "q = (1/2, 1/2, 0)": [67, 67, 70, 70, 74, 74, 83, 83, 99, 99, 105, 105, 125, 125, 137, 137, 153, 153, 184, 184, 202, 202, 300, 300]}, "dispersion_cm-1": {"(ζ, 0, 0)": {"ζ = 0": [0, 0, 0, 41, 42, 53, 59, 69, 71, 73, 80, 83, 110, 123, 135, 136, 163, 164, 172, 190, 213, 234, 290, 301], "ζ = 1/8*": [-10, -2, 27, 42, 48, 56, 59, 68, 72, 72, 81, 89, 112, 126, 136, 136, 164, 165, 173, 190, 213, 234, 290, 303], "ζ = 1/4*": [-9, 11, 44, 45, 56, 58, 66, 67, 71, 73, 87, 100, 115, 128, 138, 138, 166, 167, 176, 189, 212, 233, 289, 308], "ζ = 3/8*": [18, 22, 47, 51, 55, 56, 69, 71, 72, 82, 94, 111, 118, 127, 139, 140, 168, 168, 177, 188, 211, 233, 289, 314], "ζ = 1/2": [25, 27, 51, 51, 52, 55, 70, 70, 73, 88, 97, 118, 119, 123, 139, 141, 168, 169, 178, 187, 211, 233, 289, 317]}, "(0, ζ, 0)": {"ζ = 0": [0, 0, 0, 9, 42, 48, 53, 59, 69, 73, 73, 80, 83, 135, 136, 154, 163, 171, 190, 213, 224, 234, 290, 296], "ζ = 1/8*": [-17, 23, 37, 40, 49, 54, 54, 65, 66, 70, 76, 83, 91, 133, 140, 147, 162, 167, 186, 209, 228, 232, 291, 296], "ζ = 1/4*": [-7, 42, 45, 46, 55, 59, 62, 70, 73, 80, 83, 87, 109, 126, 137, 145, 155, 161, 181, 197, 224, 232, 293, 296], "ζ = 3/8*": [41, 47, 50, 53, 55, 68, 72, 75, 78, 82, 87, 87, 113, 124, 138, 143, 146, 160, 181, 187, 207, 221, 295, 296], "ζ = 1/2": [53, 53, 59, 59, 62, 62, 72, 72, 81, 81, 88, 88, 118, 118, 144, 144, 147, 147, 186, 186, 203, 203, 296, 296]}, "(0, 0, ζ)": {"ζ = 0": [0, 0, 0, 10, 42, 43, 53, 59, 69, 73, 73, 80, 83, 110, 135, 136, 163, 164, 190, 190, 213, 250, 290, 296], "ζ = 1/8*": [3, 9, 11, 13, 41, 42, 55, 58, 69, 72, 73, 79, 83, 113, 135, 136, 164, 164, 190, 190, 214, 250, 290, 296], "ζ = 1/4*": [5, 14, 20, 24, 40, 40, 58, 58, 67, 69, 75, 78, 83, 123, 136, 137, 163, 166, 188, 191, 215, 252, 290, 295], "ζ = 3/8*": [7, 19, 27, 34, 37, 38, 58, 60, 62, 69, 76, 77, 84, 133, 136, 138, 162, 168, 186, 192, 217, 253, 289, 293], "ζ = 1/2": [8, 22, 32, 33, 34, 43, 55, 57, 64, 69, 76, 77, 84, 136, 137, 138, 162, 168, 185, 192, 217, 253, 290, 292]}}, "density_of_states": {"bin_width_cm-1": 20, "percent_of_modes": [1, 4, 13, 18, 11, 6, 9, 8, 6, 8, 6, 2, 0, 0, 6, 3]}, "mean_frequency_cm-1": 127, "mean_frequency_by_element_cm-1": {"Ge": 111, "Te": 91, "S": 195}, "debye_temperature_of_the_mean_frequency_K": 244, "widest_gap_cm-1": 35, "branch_groups": [{"branches": 22, "range_cm-1": [0, 253], "kinetic_energy_percent": {"Ge": 52, "Te": 27, "S": 20}}, {"branches": 2, "range_cm-1": [288, 317], "kinetic_energy_percent": {"S": 76, "Ge": 24}}], "zero_point_energy_meV_per_atom": 23.6, "vibrational_free_energy_meV_per_atom": {"50 K": 22, "100 K": 15, "200 K": -11, "298 K": -50, "600 K": -211, "1000 K": -485}, "vibrational_entropy_J_per_K_mol_atoms": {"50 K": 7.6, "100 K": 18.1, "200 K": 32.7, "298 K": 42.1, "600 K": 59.2, "1000 K": 71.8}, "isochoric_heat_capacity_J_per_K_mol_atoms": {"50 K": 11.5, "100 K": 18.7, "200 K": 22.9, "298 K": 24.0, "600 K": 24.7, "1000 K": 24.9}, "isochoric_specific_heat_at_298_K_J_per_g_K": 0.314, "mean_on_site_force_constant_N_per_m": {"Ge": 70, "Te": 75, "S": 83}, "rms_displacement_along_one_axis_at_298_K_Å": null, "rms_displacement_along_one_axis_at_0_K_Å": null, "rms_displacement_by_axis_at_298_K_Å": null}, "structure": {"cell": {"a": 5.981, "b": 4.016, "c": 8.498, "beta": 98.33}, "sites": [["Ge", "2e", 0.226, 0.25, 0.4589], ["Ge", "2e", 0.2253, 0.25, 0.9159], ["Te", "2e", 0.7213, 0.25, 0.8564], ["S", "2e", 0.8316, 0.25, 0.3676]], "relaxed_in": "r²SCAN", "starting_structure": "a calculated one from the Alexandria database"}, "ground_state": {"method": "r²SCAN", "program": "dft", "energy_above_hull_meV_per_atom": 106, "magnetic_order": "none"}, "notes_on_the_results": {"notes": ["No mode is imaginary at the wavevectors that were calculated. Between them the interpolation dips to 19i cm⁻¹ in a few modes, which is probably its own error. Calculated directly at q = (0, 1/5, 0), where it gave 18i, the lowest mode is 26 cm⁻¹. At its other dips, calculated directly, the lowest mode is 23 cm⁻¹ at q = (0, 1/5, 2/5) and 13 cm⁻¹ at q = (1/5, 0, 0).", "The mode of 8 cm⁻¹ at q = (0, 0, 1/2) is within the calculation's noise of zero, and so might be imaginary.", "The zone's boundary is listed only where a wave doubles the cell. The softest mode there has 94% of its kinetic energy on Ge, and moves the atoms mostly along a. Ge moves furthest.", "The displacements are unsettled and may be far off, and the sums at 50 to 200 K are less sure than the rest, since they rest on the longest waves, which the interpolation makes too soft.", "The dispersion's lines are in the reciprocal axes of the conventional cell, and run from Γ up to the wave that doubles the primitive cell. A point with * is interpolated, which is least sure for the lowest branches, and can make a real mode imaginary. At ζ = 0 the longitudinal modes have their shift for that direction. Here the interpolation may well make the lowest modes too soft.", "The remaining notes are on the crystal's structure and ground state.", "Without spin–orbit coupling, a narrow gap in r²SCAN of a compound of Sb, Te, Hg or Tl can be too wide as well as too narrow."]}, "run_times": {"this_property": ["r²SCAN single point, 3 runs (8 atoms): from 19 s (280 k-points) to 25 s (288 k-points) on 4 vCPUs (AMD EPYC), summing to 67 s.", "r²SCAN single point, 115 runs: from 8 s (8 atoms, 288 k-points) to 4.8 min (40 atoms, 72 k-points) on 16 vCPUs, summing to 88 min.", "r²SCAN DFPT permittivity and Born charges with their ground state (8 atoms, 120 k-points, 500-point k-mesh for the density and further k-points of its own for the field's response): 9.9 min on 4 vCPUs (AMD EPYC).", "phonopy, phonon spectrum and thermal properties from given force constants (8 atoms): 2 s on 4 vCPUs (AMD EPYC).", "phonopy, phonon density of states from given force constants (8 atoms): 2 s on 4 vCPUs (AMD EPYC).", "phonopy, phonon dispersion from given force constants (8 atoms): 2 s on 4 vCPUs (AMD EPYC).", "Together these used 24 vCPU-hours."]}}